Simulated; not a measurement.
{"formula": "Ti4Pd3Cu2", "space_group": "C2/m", "property": "magnetic ground state among collinear orders", "method": {"name": "r²SCAN", "program": "dft", "known_error": "On metals with no moment on V to Ni or in an f shell in our tests, it told rightly whether a magnet has a net moment or is an antiferromagnet in 4 of 7, gave moments to 7 of 18 that have no magnetic order, and made weak magnets' moments several times too large. Its competing phases and elements may have used any of our builds. Put on one zero, their energies agreed within 0.13 meV per atom in nine of ten, but about one magnetic run in fifty ended in another state."}, "notes": ["The moments are spins alone, and a site's is that within a sphere whose radius is about 0.4 of its atom's shortest bond.", "A label such as Ti1 counts that element's sites, in the structure's order.", "r²SCAN can give a metal moments that are too large, or that the real one lacks, and can choose the wrong order."], "caution": "Some of these results are doubtful; see the notes after them.", "values": {"magnetic_order": "antiferromagnetic", "kind_of_order_is_decided_in_this_method": true, "net_moment_μB_per_formula_unit": 0.0, "site_moments_μB": {"Ti1": [0.58, -0.58], "Ti2": [0.71, -0.71]}, "list_of_orders": [{"order": "the ground state's order (spins opposed in none of the Ti1–Ti1 pairs at 2.77 Å, none of the Ti2–Ti2 pairs at 2.78 Å and all of the Ti1–Ti2 pairs at 3.73 Å)", "energy_meV_per_magnetic_atom": -4.9}, {"order": "parallel spins", "energy_meV_per_magnetic_atom": 0}, {"order": "spins opposed in none of the Ti1–Ti1 pairs at 2.77 Å, all of the Ti2–Ti2 pairs at 2.78 Å and all of the Ti1–Ti2 pairs at 3.73 Å", "energy_meV_per_magnetic_atom": 7.3}, {"order": "spins opposed in all of the Ti1–Ti1 pairs at 2.77 Å, none of the Ti2–Ti2 pairs at 2.78 Å and all of the Ti1–Ti2 pairs at 3.73 Å (0.3 to 0.7 μB on Ti)", "energy_meV_per_magnetic_atom": 10.2}]}, "structure": {"cell": {"a": 8.731, "b": 3.939, "c": 8.149, "beta": 108.07}, "sites": [["Ti", "4i", 0.0178, 0, 0.3369], ["Ti", "4i", 0.3329, 0, 0.1152], ["Pd", "2a", 0, 0, 0], ["Pd", "4i", 0.3339, 0, 0.4417], ["Cu", "4i", 0.3289, 0, 0.7817]], "relaxed_in": "r²SCAN", "starting_structure": "a calculated one from the Alexandria database"}, "ground_state": {"method": "r²SCAN", "program": "dft", "energy_above_hull_meV_per_atom": 88}, "notes_on_the_results": {"notes": ["By their coarse meshes of k-points, the list's energies can be several meV off.", "Spins are parallel out to 2.82 Å, and opposed in all of the Ti1–Ti2 pairs at 3.73 Å and in 1/3 of the Ti2–Ti2 pairs at 3.94 Å.", "This is the lowest state found from 25 collinear starts. The list's distances and energies, per Ti, are from rougher runs with fewer k-points, on the structure relaxed from parallel spins. With the two compared states relaxed and with the full k-points, this state lies 5.3 meV per Ti below parallel spins. The list leaves out further states, from +14.1 up."]}}